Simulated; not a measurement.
{"formula": "ScZr5Ir6", "space_group": "C2/m", "property": "Mössbauer parameters", "of": {"nucleus": "193Ir"}, "method": {"name": "r²SCAN", "program": "dft", "known_error": "These runs use's own PAW data, which differ from the ground state's."}, "notes": ["Spin–orbit coupling is left out, which can move the gradients at and beside Ir. In our tests it moved some heavy elements' by next to nothing, and Bi's in Bi₂Se₃ by over half.", "Where the asymmetry is near 1, the signs and Vzz's axis say little."], "values": {"sites": {"Ir1": {"isomer_shift_mm_per_s": 1.21, "quadrupole_splitting_mm_per_s": 1.74, "Vzz_1e21_V_per_m2": 10.8, "asymmetry": 0.52, "Vzz_axis": "at 43° to its shortest bond (to Zr)"}, "Ir2": {"isomer_shift_mm_per_s": 1.43, "quadrupole_splitting_mm_per_s": 1.97, "Vzz_1e21_V_per_m2": 11.5, "asymmetry": 0.82, "Vzz_axis": "at 49° to its shortest bond (to Zr)"}}, "mean_isomer_shift_mm_per_s": 1.36}, "structure": {"cell": {"a": 14.916, "b": 6.189, "c": 4.771, "beta": 106.57}, "sites": [["Sc", "2a", 0, 0, 0], ["Zr", "2b", 0, 0.5, 0], ["Zr", "4i", 0.1682, 0, 0.6403], ["Zr", "4i", 0.3291, 0, 0.3558], ["Ir", "4h", 0, 0.2514, 0.5], ["Ir", "8j", 0.1581, 0.2501, 0.1131]], "relaxed_in": "r²SCAN", "starting_structure": "a calculated one from the Alexandria database"}, "ground_state": {"method": "r²SCAN", "program": "dft", "energy_above_hull_meV_per_atom": 75, "magnetic_order": "none"}, "notes_on_the_results": {"notes": ["The parameters are for atoms at rest. Velocities are for the γ ray of 73 keV. The splitting has the sign of eQVzz, for the ground level's tabulated quadrupole moment Q of +751 mb (Stone, IAEA, INDC(NDS)-0833, 2021). A site's number counts its element's sites in the structure's order.", "By Löwdin's projections in the DFT code, Ir1's d orbitals hold 8.03 electrons, and dxy + dx²−y² − (dxz + dyz)/2 − dz² is −0.06, with z along the axis of Vzz; Ir2's d orbitals hold 8.03 electrons, and dxy + dx²−y² − (dxz + dyz)/2 − dz² is −0.04, with z along the axis of Vzz. These counts move charge from anions to cations, so they compare only between sites with like neighbours, and to about 0.03 electron. A positive imbalance makes Vzz more positive, but uneven p orbitals, which aren't counted, often outweigh it.", "The isomer shift is against Ir metal, from the density at the nucleus by a straight line that is fitted to the measured shifts of 7 sites. So few sites make the known error itself unsure, and five of them are complex ions, which we calculated in salts of our own choice."]}, "run_times": {"this_property": ["r²SCAN single point with electric field gradients (12 atoms, 1,024 k-points): 72 s on 16 vCPUs (Intel Xeon).", "r²SCAN single point with electric field gradients on a coarser k-mesh as a check (12 atoms, 480 k-points): 96 s on 4 vCPUs (Intel Xeon).", "r²SCAN single point (12 atoms, 480 k-points): 24 s on 16 vCPUs (AMD EPYC).", "Together these used 32 vCPU-minutes."]}}